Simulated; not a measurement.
{"formula": "Ga11O15N", "space_group": "P1", "property": "electric field gradients and quadrupole couplings", "method": {"name": "r²SCAN", "program": "dft", "known_error": "In our tests on 74 crystals, 83 quadrupole couplings of various elements lay typically 10% from the measured ones, and within 25% four times in five, though small ones can be far off."}, "notes": ["The gradients are for atoms at rest. Vzz is the tensor's principal value of largest size. A coupling is the size of eQVzz/h, for the isotope's tabulated quadrupole moment Q (Stone, IAEA, INDC(NDS)-0833, 2021). A site's number counts its element's sites in the structure's order.", "The remaining notes are on the crystal's structure and ground state.", "The gap in r²SCAN is typically 20 to 30% too narrow, by our tests."], "caution": "Some of these results are doubtful; see the notes after them.", "values": {"sites": {"Ga1": {"Vzz_1e21_V_per_m2": -4.05, "asymmetry": 0.75, "Vzz_axis": "at 42° to its shortest bond (to O)", "isotope": "69Ga", "quadrupole_coupling_size_MHz": 16.7, "highest_NQR_line_MHz": 9.11}, "Ga2": {"Vzz_1e21_V_per_m2": -9.64, "asymmetry": 0.37, "Vzz_axis": "along c (along its bonds to N and O)", "isotope": "69Ga", "quadrupole_coupling_size_MHz": 39.9, "highest_NQR_line_MHz": 20.4}, "Ga3": {"Vzz_1e21_V_per_m2": -8.53, "asymmetry": 0.29, "Vzz_axis": "along its bonds to N and O", "isotope": "69Ga", "quadrupole_coupling_size_MHz": 35.3, "highest_NQR_line_MHz": 17.9}, "Ga4": {"Vzz_1e21_V_per_m2": -4.79, "asymmetry": 0.54, "Vzz_axis": "at 36° to its shortest bond (to O)", "isotope": "69Ga", "quadrupole_coupling_size_MHz": 19.8, "highest_NQR_line_MHz": 10.4}, "Ga5": {"Vzz_1e21_V_per_m2": -4.67, "asymmetry": 0.69, "Vzz_axis": "at 33° to its shortest bond (to O)", "isotope": "69Ga", "quadrupole_coupling_size_MHz": 19.3, "highest_NQR_line_MHz": 10.4}, "Ga6": {"Vzz_1e21_V_per_m2": -4.21, "asymmetry": 0.15, "Vzz_axis": "at 20° to its shortest bond (to O)", "isotope": "69Ga", "quadrupole_coupling_size_MHz": 17.4, "highest_NQR_line_MHz": 8.73}, "Ga7": {"Vzz_1e21_V_per_m2": 3.36, "asymmetry": 0.8, "Vzz_axis": "at 86° to its shortest bond (to O)", "isotope": "69Ga", "quadrupole_coupling_size_MHz": 13.9, "highest_NQR_line_MHz": 7.65}, "Ga8": {"Vzz_1e21_V_per_m2": 4.04, "asymmetry": 0.79, "Vzz_axis": "at 85° to its shortest bond (to O)", "isotope": "69Ga", "quadrupole_coupling_size_MHz": 16.7, "highest_NQR_line_MHz": 9.17}, "Ga9": {"Vzz_1e21_V_per_m2": -6.37, "asymmetry": 0.34, "Vzz_axis": "along its bonds to N and O", "isotope": "69Ga", "quadrupole_coupling_size_MHz": 26.3, "highest_NQR_line_MHz": 13.4}, "Ga10": {"Vzz_1e21_V_per_m2": 4.39, "asymmetry": 0.98, "isotope": "69Ga", "quadrupole_coupling_size_MHz": 18.2, "highest_NQR_line_MHz": 10.4}, "Ga11": {"Vzz_1e21_V_per_m2": -7.52, "asymmetry": 0.51, "Vzz_axis": "towards a neighbouring N", "isotope": "69Ga", "quadrupole_coupling_size_MHz": 31.1, "highest_NQR_line_MHz": 16.2}, "O1": {"Vzz_1e21_V_per_m2": -10.2, "asymmetry": 0.74, "isotope": "17O", "quadrupole_coupling_size_MHz": 6.33, "highest_NQR_line_MHz": 1.75}, "O2": {"Vzz_1e21_V_per_m2": 4.21, "asymmetry": 0.12, "isotope": "17O", "quadrupole_coupling_size_MHz": 2.61, "highest_NQR_line_MHz": 0.78}, "O3": {"Vzz_1e21_V_per_m2": 4.22, "asymmetry": 0.32, "isotope": "17O", "quadrupole_coupling_size_MHz": 2.61, "highest_NQR_line_MHz": 0.767}, "O4": {"Vzz_1e21_V_per_m2": -10.0, "asymmetry": 0.53, "isotope": "17O", "quadrupole_coupling_size_MHz": 6.2, "highest_NQR_line_MHz": 1.77}, "O5": {"Vzz_1e21_V_per_m2": 5.53, "asymmetry": 0.26, "isotope": "17O", "quadrupole_coupling_size_MHz": 3.43, "highest_NQR_line_MHz": 1.01}, "O6": {"Vzz_1e21_V_per_m2": 6.23, "asymmetry": 0.18, "isotope": "17O", "quadrupole_coupling_size_MHz": 3.86, "highest_NQR_line_MHz": 1.15}, "O7": {"Vzz_1e21_V_per_m2": -9.67, "asymmetry": 0.6, "isotope": "17O", "quadrupole_coupling_size_MHz": 5.98, "highest_NQR_line_MHz": 1.69}, "O8": {"Vzz_1e21_V_per_m2": -9.74, "asymmetry": 0.64, "isotope": "17O", "quadrupole_coupling_size_MHz": 6.03, "highest_NQR_line_MHz": 1.69}, "O9": {"Vzz_1e21_V_per_m2": 5.68, "asymmetry": 0.08, "isotope": "17O", "quadrupole_coupling_size_MHz": 3.51, "highest_NQR_line_MHz": 1.05}, "O10": {"Vzz_1e21_V_per_m2": 5.05, "asymmetry": 0.13, "isotope": "17O", "quadrupole_coupling_size_MHz": 3.12, "highest_NQR_line_MHz": 0.934}, "O11": {"Vzz_1e21_V_per_m2": 6.5, "asymmetry": 0.21, "isotope": "17O", "quadrupole_coupling_size_MHz": 4.02, "highest_NQR_line_MHz": 1.2}, "O12": {"Vzz_1e21_V_per_m2": 5.76, "asymmetry": 0.39, "isotope": "17O", "quadrupole_coupling_size_MHz": 3.57, "highest_NQR_line_MHz": 1.04}, "O13": {"Vzz_1e21_V_per_m2": -10.1, "asymmetry": 0.66, "isotope": "17O", "quadrupole_coupling_size_MHz": 6.25, "highest_NQR_line_MHz": 1.75}, "O14": {"Vzz_1e21_V_per_m2": -9.69, "asymmetry": 0.65, "isotope": "17O", "quadrupole_coupling_size_MHz": 6.0, "highest_NQR_line_MHz": 1.68}, "O15": {"Vzz_1e21_V_per_m2": 4.84, "asymmetry": 0.24, "isotope": "17O", "quadrupole_coupling_size_MHz": 2.99, "highest_NQR_line_MHz": 0.888}, "N": {"Vzz_1e21_V_per_m2": 2.69, "asymmetry": 0.28, "isotope": "14N", "quadrupole_coupling_size_MHz": 1.33, "highest_NQR_line_MHz": 1.09}}}, "structure": {"cell": {"a": 5.799, "b": 5.888, "c": 8.178, "alpha": 89.82, "beta": 88.3, "gamma": 89.79}, "sites": [["Ga", "1a", 0, 0, 0], ["Ga", "1a", 0.0031, 0.5124, 0.0097], ["Ga", "1a", 0.2235, 0.2604, 0.265], ["Ga", "1a", 0.4579, 0.5108, 0.529], ["Ga", "1a", 0.4584, 0.9978, 0.528], ["Ga", "1a", 0.4789, 0.7591, 0.1445], ["Ga", "1a", 0.5001, 0.2485, 0.8815], ["Ga", "1a", 0.7308, 0.7517, 0.7646], ["Ga", "1a", 0.7352, 0.2613, 0.2641], ["Ga", "1a", 0.9576, 0.2548, 0.6477], ["Ga", "1a", 0.9806, 0.742, 0.3791], ["O", "1a", 0.22, 0.7603, 0.023], ["O", "1a", 0.2286, 0.248, 0.0151], ["O", "1a", 0.2348, 0.254, 0.5135], ["O", "1a", 0.2463, 0.7554, 0.4998], ["O", "1a", 0.4787, 0.0293, 0.2746], ["O", "1a", 0.4796, 0.4885, 0.2732], ["O", "1a", 0.4963, 0.9926, 0.7555], ["O", "1a", 0.4981, 0.5083, 0.7571], ["O", "1a", 0.7013, 0.2523, 0.5065], ["O", "1a", 0.7093, 0.753, 0.5185], ["O", "1a", 0.7468, 0.7575, 0.0095], ["O", "1a", 0.7498, 0.2424, 0.0222], ["O", "1a", 0.9631, 0.5088, 0.7776], ["O", "1a", 0.9632, 0.9948, 0.7703], ["O", "1a", 0.9795, 0.0164, 0.2553], ["N", "1a", 0.9797, 0.4801, 0.2496]], "relaxed_in": "r²SCAN", "starting_structure": "a calculated one from the Materials Project"}, "ground_state": {"method": "r²SCAN", "program": "dft", "energy_above_hull_meV_per_atom": 43, "magnetic_order": "none"}, "notes_on_the_results": {"notes": ["By Löwdin's projections, Ga11's p orbital along the axis of Vzz holds 0.46 electrons, and the two across it 0.40 each on average; Ga2's p orbital along the axis of Vzz holds 0.46 electrons, and the two across it 0.41 each on average; Ga3's p orbital along the axis of Vzz holds 0.47 electrons, and the two across it 0.42 each on average. These counts move charge from anions to cations, so they compare only between sites with like neighbours, and to about 0.03 electron. In our tests an imbalance of under 0.2 electron followed the gradient poorly.", "Where the asymmetry is near 1, Vzz's sign and axis say little."]}, "run_times": {"this_property": ["r²SCAN single point with electric field gradients (27 atoms, 150 k-points): 32 s on 16 vCPUs (AMD EPYC).", "r²SCAN single point (27 atoms, 150 k-points): 45 s on 16 vCPUs (AMD EPYC).", "Together these used 21 vCPU-minutes."]}}